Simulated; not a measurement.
{"formula": "ScPtZn2", "space_group": "Pmmn", "property": "surface energy and work function", "of": {"face": "(0 1 0)", "terminations": ["ScPt, with Zn at 1.40 Å beneath it as cut", "Zn, with Zn at 0.11 Å beneath it as cut"]}, "method": {"name": "r²SCAN on a slab", "program": "dft", "known_error": "In our r²SCAN tests, work functions were 0.2 eV too low on average and up to 0.7 (37 faces of 16 crystals), and five elements' mean surface energies within 21% of measurement; compounds' are untested."}, "notes": ["The surface stress is rough: in our test on one face of a metal, it went from 0.8 to 1.9 N/m with the mesh and the thickness.", "The cut breaks 18.6 Pt–Zn (2.65 to 2.84 Å), 18.6 Sc–Zn (2.73 to 2.87 Å), 9.3 Sc–Pt (2.91 Å) and 9.3 Zn–Zn (2.80 to 3.01 Å) bonds per nm², for the two new faces together.", "The slab's two sides differ, so its energy and stress are their means, and any pair of numbers is in the order of the terminations.", "The slab is bare and stoichiometric. A learned potential (PET-OMat) chose its cut and starting positions, from which r²SCAN relaxed it, with its middle held. A reconstruction may have been missed, and no other thickness was tried.", "The values leave out spin–orbit coupling."], "values": {"mean_surface_energy_J_per_m2": 1.51, "work_function_eV": [3.22, 4.24], "mean_tensile_surface_stress_averaged_over_directions_N_per_m": 0.6, "outer_atoms_move_out_from_slab_middle_A": [{"Sc": -0.04, "Pt": -0.23}, {"Zn": -0.14}]}, "structure": {"origin_choice": 2, "cell": {"a": 4.539, "b": 5.809, "c": 4.726}, "sites": [["Sc", "2a", 0.25, 0.25, 0.1461], ["Pt", "2b", 0.25, 0.75, 0.1869], ["Zn", "4e", 0.25, 0.5093, 0.6631]], "relaxed_in": "r²SCAN", "starting_structure": "a calculated one from the Open Quantum Materials Database", "slab": {"atoms": 24, "thickness_A": 17.4, "surface_cell": {"a": 4.54, "b": 4.73, "gamma": 90.0}}}, "ground_state": {"method": "r²SCAN", "program": "dft", "energy_above_hull_meV_per_atom": 24, "magnetic_order": "none"}, "notes_on_the_results": {"notes": ["Another cut of this face gives 1.46 J/m²."]}, "run_times": {"this_property": ["The learned potential PET-OMat, first guess at the structure, which DFT may not use (8 atoms): 11 s on 4 vCPUs (AMD EPYC).", "The learned potential PET-OMat, screening and relaxations of candidate slabs, 3 runs (at most 112 atoms): from 44 s (1 face) to 4.0 min (13 faces) on 16 vCPUs, summing to 5.6 min.", "r²SCAN relaxation in a fixed cell, 4 runs (cell with vacuum): from 19 s (24 atoms, 56 k-points, 7 steps) to 80 s (40 atoms, 32 k-points, 5 steps) on 16 vCPUs, summing to 3.1 min.", "r²SCAN single point, 8 runs: from 12 s (8 atoms, 1,680 k-points) to 73 s (40 atoms, 60 k-points, cell with vacuum) on 16 vCPUs, summing to 4.8 min.", "Together these used 3.6 vCPU-hours.", "These runs were for 4 cuts of its faces together."]}}